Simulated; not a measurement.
{"formula": "In4AsP3", "space_group": "Amm2", "property": "point defect", "of": {"defect": "Si on P's site", "site": ["P", "2b", 0.5, 0, 0.371]}, "method": {"name": "r²SCAN+rVV10 supercell at one k-point, searched from several starting structures in PBEsol, corrected for its size, and set against HSE06's band edges", "program": "VASP 6.6.1, with our DFT code for the band edges and the permittivity, and pydefect 0.10.1 for the correction", "known_error": "Twenty-four acceptors' levels were 0.26 eV from measured ones on average, and mostly too deep; formation energies were 0.5 eV off for Schottky and Frenkel pairs, nearly all in halides, and a like calculation of neutral oxygen vacancies was 0.8 eV off."}, "notes": ["Charges from +1 to −3 were calculated, in a supercell of 48 atoms whose images lie 11.1 Å apart. There, at one mean-value k-point, away from Γ, VASP relaxed 16 defect structures with PBEsol, and then, with r²SCAN+rVV10, the best at each charge that the defect held. A relaxation stops, often at its first step in the second functional, once it is predicted to gain under 4 meV more in the first or 8 meV in the second, and that gain is counted. One that runs out of steps may have up to 50 meV left. The size correction (after Kumagai and Oba) uses a static permittivity of 13.1 to 13.2 by axis. Of two sites it is on the one that is lowest at a charge of −1, by 0.03 eV in PBEsol. Its other charges were started only there, and on another site its levels may differ.", "Only the nearest neighbours are listed, so longer bonds may be left out."], "caution": "The crystal's structure or ground state is in some doubt; see the notes after the results.", "values": {"host_band_gap_eV": 1.1, "stable_charges": [0, -1], "transition_levels": [{"charges": "0/-1", "above_valence_band_eV": 0.02, "below_conduction_band_eV": 1.08, "kind": "shallow acceptor"}], "formation_energy_with_fermi_level_at_valence_band_top_eV": {"+1": 2.17, "0": 1.47, "-1": 1.49}, "formation_energy_with_fermi_level_in_mid_gap_eV": 0.94, "growth_for_these_energies": {"favours_the_defect": "most", "chemical_potentials_from_elements_at_0_K_eV": {"Si": 0.0, "P": -0.7}, "in_equilibrium_with": ["elemental In", "elemental Si", "solid InAs from the Materials Project"]}}, "structure": {"cell": {"a": 4.195, "b": 8.392, "c": 11.87}, "sites": [["In", "2a", 0, 0, 0], ["In", "2a", 0, 0, 0.4955], ["In", "4e", 0.5, 0.2456, 0.2438], ["As", "2b", 0.5, 0, 0.8704], ["P", "2b", 0.5, 0, 0.371], ["P", "4d", 0, 0.2493, 0.6208]], "relaxed_in": "r²SCAN+rVV10", "starting_structure": "a calculated one from the Materials Project"}, "ground_state": {"method": "r²SCAN+rVV10", "program": "our DFT code", "energy_above_hull_meV_per_atom": 4, "magnetic_order": "none"}, "notes_on_the_results": {"notes": ["Aligned by the mean electrostatic potential, HSE06's valence-band top lies 0.20 eV below r²SCAN+rVV10's, and its conduction-band bottom 0.13 eV above r²SCAN+rVV10's, whose gap is 0.77 eV with the supercell's settings. Unless it is said below, a deep level stays put while those edges move, so its depth changes by that edge's shift.", "The level (0/−1) is shallow: no deeper state of its hole was found by a search that began in PBEsol, and a hydrogen-like model with a calculated band mass of 0.3 free-electron masses binds it by roughly 0.023 eV. No positive state was found to be stable in the gap (though the crossing (+1/−1) lies only 0.34 eV inside the valence band).", "At a charge of −1, it has 4 In at 2.54 Å, where P had 4 In at 2.56 Å.", "At a charge of +1 it or the atoms near it can rearrange, but the best such structure that was found misses being stable by 0.70 eV where it comes nearest: it has 1 P at 2.48 Å and 4 In at 2.58 to 2.90 Å, where P had 4 In at 2.56 Å, and lies 0.7 Å off the site, and one P atom has moved 1.1 Å towards the defect's site.", "These energies put the crystal 4 meV per atom above its competing phases of other formulas, which is within the functional's error, so it is taken as level with them, which narrows the chemical potentials' range or fixes them.", "The remaining notes are on the crystal's structure and ground state.", "At its size, the gap in r²SCAN+rVV10 is typically 20 to 40% too narrow, by our tests, and can be under half the real one."]}, "run_times": {"this_property": ["Our DFT code, r²SCAN single point, 2 runs (8 atoms): 9 s (54 k-points) and 14 s (225 k-points) on 4 vCPUs (AMD EPYC).", "Our DFT code, r²SCAN single point with band energies (8 atoms, 120 k-points, bands at 124 k-points): 11 s on 16 vCPUs (AMD EPYC).", "Our DFT code, r²SCAN single point with band energies, 2 runs (8 atoms, bands at 4 k-points): 7 s (96 k-points) and 10 s (120 k-points) on 4 vCPUs (AMD EPYC).", "Our DFT code, HSE06 single point with band energies (8 atoms, 105 k-points, bands at 1 k-point): 61 s on 16 vCPUs (AMD EPYC).", "Our DFT code, r²SCAN DFPT Γ-point phonons, permittivity and Born charges with their ground state (8 atoms, 225 k-points, further k-points of its own for the field's response): 78 s on 16 vCPUs (AMD EPYC).", "pydefect, finite-size charge corrections, 15 runs: 2 to 3 s each on 4 vCPUs (AMD EPYC), summing to 33 s.", "Its runs, timed or not, include those on the perfect crystal, and any on an element, but not those behind its hull of competing phases."]}}